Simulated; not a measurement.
{"formula": "NiGeO3", "space_group": "Pmma", "property": "effective masses", "method": {"name": "r²SCAN+U without spin–orbit coupling or phonons, as the bare bands' conductivity masses, averaged over each edge's carriers at 300 K", "program": "The DFT code and BoltzTraP2 26.3.1", "known_error": "We have no test on magnets, whose masses depend strongly on the functional and the U."}, "notes": ["A carrier's mass is the harmonic mean over directions.", "The distance to the next band is the least at one k-point, among the states within 0.1 eV of the edge.", "The moments are held in their order, which a real crystal may have lost at 300 K. Another order, even of nearly the same energy, can halve or double a heavy mass.", "These masses can depend strongly on the U, and with the same U two codes differed by a quarter in one of our tests. Real carriers in such a crystal may hop as small polarons, which are left out.", "The remaining notes are on the crystal's structure and ground state.", "In our tests on oxides of divalent Mn or Ni, the gap in r²SCAN with a U was mostly too narrow, by up to 1.8 eV.", "r²SCAN+U can choose the wrong magnetic order, or give one to a crystal that really has none."], "structure": {"cell": {"a": 7.803, "b": 3.007, "c": 4.713}, "sites": [["Ni", "2a", 0, 0, 0], ["Ge", "2f", 0.25, 0.5, 0.4693], ["O", "2e", 0.25, 0, 0.6889], ["O", "4j", 0.0751, 0.5, 0.2424]], "relaxed_in": "r²SCAN+U (U = 2.4 eV on Ni)", "starting_structure": "a calculated one from the Open Quantum Materials Database"}, "values": {"electron_mass_mₑ": 0.34, "electron_masses_by_direction_mₑ": {"along b": 0.31, "along a": 0.36, "along c": 0.37}, "electron_density_of_states_mass_mₑ": 0.34, "effective_density_of_conduction_states_at_300_K_per_cm3": 4.9e+18, "distance_to_the_next_conduction_band_of_its_spin_eV": 1.28, "hole_mass_mₑ": 2.2, "hole_masses_by_direction_mₑ": {"along b": 1.4, "along c": 2.1, "along a": 5.2}, "hole_density_of_states_mass_mₑ": 2.3, "effective_density_of_valence_states_at_300_K_per_cm3": 8.6e+19, "distance_to_the_next_valence_band_of_its_spin_eV": 0.01}, "ground_state": {"method": "r²SCAN+U", "program": "dft", "energy_above_hull_meV_per_atom": 118, "magnetic_order": "antiferromagnetic"}, "notes_on_the_results": {"notes": ["The magnetic cell is twice as large as the crystal's primitive cell. That folds the bands, so the next band can be the same one, brought from another wavevector.", "The remaining notes are on the crystal's structure and ground state.", "Another structure of this formula, one built by analogy with a form of MnGeO₃, in space group R-3, lies 92 meV per atom below the crystal."]}, "run_times": {"this_property": ["r²SCAN+U single point with band energies, 6 runs (20 atoms, 192 k-points, spin-polarised): from 20 s (bands at 52 k-points) to 46 s (bands at 320 k-points) on 16 vCPUs (AMD EPYC), summing to 3.2 min.", "BoltzTraP2, band interpolation and Boltzmann transport (20 atoms, 8 bands, 390 irreducible k-points): 14 s on 4 vCPUs (Intel Xeon).", "Together these used 52 vCPU-minutes."]}}